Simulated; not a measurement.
{"material": "Fm-3m Ir₂P(100) on Fm-3m Th(100)", "family": "joints between two conductors", "design": {"substrate": "Th", "film": "Ir2P", "fit": 1}, "method": "One abrupt interface between two stoichiometric slabs in vacuum, at 0 K, with the film strained to the substrate. Indices are on the axes of each space group's standard setting. Each crystal was relaxed beforehand in r²SCAN+rVV10 in VASP. The learned potential PET-MAD ranked its faces and endings, and with D3 chose the arrangement, and but for magnetic metals and some other magnets set the film's thinning and inner displacements and each slab's far face, which DFT holds as they are. r²SCAN+rVV10 in our DFT code (PAW, 480 eV, dipole correction) relaxed up to 6 Å on each side of the interface, and the same atoms of each slab alone, for up to three pairs of endings. The values are those of the pair with the highest work of separation less the cost of its two cuts, which is the potential's less what the bare slabs gain in DFT.", "check_against_measurements": {"summary": "The works were compared with published values for 30 pairs. The 6 pairs of solid elements, whose values rest on estimated surface energies, were 0.27 J/m² off (root mean square), but the 24 of a metal on a carbide, nitride or boride, mostly measured as liquid drops and then raised by 28% (the median by which the solid metals' calculated surface energies exceed their liquids' measured surface tensions), were 1.3 J/m² too high on average, and their differences hardly beat predicting none (1.15 against 1.26 J/m²). The work functions of 41 faces, nearly all of elements, were 0.31 eV off, and 0.11 eV too low on average. Works between other compounds, and the distance, are unchecked. About a fifth of the library was added after this comparison: most of its magnets, ordered alloys and semimetals, every crystal of over 24 atoms, and those with Pr, Nd or a noble gas.", "properties": {"work of separation": {"bar": "missed, with an error in a change of 1.18 J/m², against a bar of 0.45 and 1.44 for predicting no change", "least_change_taken_as_resolved": "1.45 J/m²"}, "contact potential": {"bar": "missed, with an error in a change of 0.41 eV, against a bar of 0.30 and 0.82 for predicting no change", "least_change_taken_as_resolved": "0.45 eV"}}}, "warnings": ["Nothing tests how far the two crystals would react in time, or whether this interface could be grown. Other faces, endings or oxygen contents can give very different values."], "substrate": {"formula": "Th", "space_group": "Fm-3m", "lattice_lengths_A": [5.022, 5.022, 5.022], "face": "(100)", "cells_in_the_ending": 1, "outer_planes_before_relaxing": "Th, Th at 2.5 Å", "bare_work_function_eV": 3.62}, "film": {"formula": "Ir2P", "space_group": "Fm-3m", "lattice_lengths_A": [5.531, 5.531, 5.531], "face": "(100)", "cells_in_the_ending": 1, "outer_planes_before_relaxing": "Ir₂, P at 1.4 Å, Ir₂ at 2.8 Å", "on_the_relaxed_bare_face": "each element's outermost atom lies at a depth of 0.0 Å for Ir and 1.3 Å for P", "note": "The lattice lengths are the unstrained crystal's, and the bare levels the strained film's.", "bare_work_function_eV": 5.11}, "fit": "4 cells of Ir₂P(100) on 5 of Th(100), with [01-1] along [01-3], in 63.0 Å² and 85 atoms; the film is strained by +1.5% and +1.5% in the plane and −0.3% along its normal", "values": {"work_of_separation_J_per_m2": 4.94, "shortest_distance_across_A": 2.63, "contact_potential_eV": 1.5}, "standard_errors": {}, "definitions": {"work_of_separation_J_per_m2": "The energy to part the interface into two relaxed slabs, with the film still strained.", "shortest_distance_across_A": "The shortest distance between an atom of the substrate and one of the film.", "contact_potential_eV": "The film's work function less the substrate's, on the bare faces that join."}, "search": ["the learned potential PET-MAD, with D3's dispersion, relaxed 32 placings of 2 pairs of endings, and has a work of separation of 4.94 J/m² for this one", "Ir₂P ends, before relaxing and in one cell of its face, in Ir₂, P at 1.4 Å, Ir₂ at 2.8 Å"], "other_endings": ["in the same DFT with Ir₂P ending in P, Ir₂ at 1.4 Å, P at 2.8 Å, which ranks 1.69 J/m² behind: contact potential +1.21 eV and work of separation 3.37 J/m², with a bare work function of 4.83 eV for Ir₂P and P–Th nearest across (its joined cell's furthest atom, of Th, moved 1.76 Å; less sure, for a rearranged joined cell and a slab that may have changed form)"], "bonding": "shortest distance across 2.63 Å (Ir–Th, the film's atom first); contacts within 1.17 times their covalent radii and 0.7 Å of both atoms' shortest: Ir–Th 31.7 per nm² at 2.63–3.30 Å", "structure": {"cell_A": [[3.551, 7.102, 0.0], [-7.102, 3.551, 0.0], [0.0, 0.0, 38.4]], "symbols": "Th Th Th Th Th Th Th Th Th Th Th Th Th Th Th Th Th Th Th Th Th Th Th Th Th P Ir Ir P Ir Ir P Ir Ir P Ir Ir P Ir Ir P Ir Ir P Ir Ir P Ir Ir P Ir Ir P Ir Ir P Ir Ir P Ir Ir P Ir Ir P Ir Ir P Ir Ir P Ir Ir P Ir Ir P Ir Ir P Ir Ir P Ir Ir", "substrate_atoms": 25, "positions_from_the_learned_potential_A": [[-3.55, 3.56, 7.05], [-1.77, 5.33, 9.36], [-3.55, 3.55, 11.71], [-1.78, 5.24, 14.12], [-4.17, 3.02, 17.13], [-3.55, 7.11, 7.05], [-1.77, 8.88, 9.36], [-3.55, 7.1, 11.71], [-1.85, 8.89, 14.12], [-3.0, 6.48, 17.13], [0.0, 0.01, 7.05], [-5.33, 5.33, 9.36], [0.0, 0.0, 11.71], [-5.33, 5.33, 14.23], [-0.53, 0.65, 17.14], [0.0, 3.56, 7.05], [1.78, 5.33, 9.36], [0.0, 3.55, 11.71], [1.86, 5.31, 14.12], [0.64, 4.11, 17.14], [0.0, 7.11, 7.05], [-1.77, 1.78, 9.36], [0.0, 7.1, 11.71], [-1.75, 1.86, 14.12], [0.02, 7.12, 16.37], [0.01, 7.13, 31.35], [1.79, 6.24, 30.14], [-2.65, 1.8, 30.15], [-4.42, 2.69, 28.76], [-2.65, 1.8, 27.39], [-1.76, 8.02, 27.39], [0.01, 7.13, 26.03], [-1.76, 8.02, 24.65], [-2.65, 1.8, 24.65], [-4.42, 2.67, 23.27], [-2.65, 1.8, 21.87], [1.79, 6.24, 21.87], [0.01, 7.13, 20.42], [-1.73, 8.05, 19.05], [-2.61, 1.77, 19.06], [-1.76, 3.57, 31.35], [0.02, 2.69, 30.14], [-0.87, 5.35, 30.15], [-2.65, 6.24, 28.76], [-0.87, 5.35, 27.39], [-3.54, 4.46, 27.39], [-1.76, 3.58, 26.03], [-3.54, 4.47, 24.65], [-0.88, 5.35, 24.65], [-2.63, 6.24, 23.27], [-0.87, 5.35, 21.87], [0.02, 2.7, 21.95], [-1.76, 3.57, 20.51], [-3.51, 4.52, 19.22], [-0.92, 5.38, 19.06], [-3.54, 8.9, 31.35], [-1.76, 8.01, 30.14], [-6.2, 3.58, 30.15], [-0.87, 0.91, 28.76], [-6.2, 3.58, 27.39], [1.79, 6.24, 27.39], [-3.54, 8.9, 26.03], [1.79, 6.24, 24.65], [-6.2, 3.58, 24.65], [-0.89, 0.92, 23.27], [-6.21, 3.58, 21.95], [-1.76, 8.01, 21.87], [-3.54, 8.9, 20.51], [1.76, 6.19, 19.06], [-6.14, 3.54, 19.22], [-5.31, 5.35, 31.35], [-3.54, 4.46, 30.14], [-4.42, 7.13, 30.15], [0.9, 4.46, 28.76], [-4.42, 7.13, 27.39], [0.01, 2.69, 27.39], [-5.31, 5.35, 26.03], [0.01, 2.69, 24.65], [-4.43, 7.13, 24.65], [0.9, 4.49, 23.27], [-4.42, 7.13, 21.95], [-3.54, 4.46, 21.95], [-5.31, 5.35, 20.58], [-0.01, 2.62, 19.22], [-4.49, 7.15, 19.22]], "relaxed_positions_A": [[-3.55, 3.56, 7.05], [-1.77, 5.33, 9.36], [-3.55, 3.55, 11.71], [-1.81, 5.28, 14.17], [-4.19, 3.04, 17.21], [-3.55, 7.11, 7.05], [-1.77, 8.88, 9.36], [-3.55, 7.1, 11.71], [-1.82, 8.92, 14.17], [-3.02, 6.46, 17.22], [0.0, 0.01, 7.05], [-5.33, 5.33, 9.36], [0.0, 0.0, 11.71], [-5.33, 5.33, 14.24], [-0.51, 0.66, 17.22], [0.0, 3.56, 7.05], [1.78, 5.33, 9.36], [0.0, 3.55, 11.71], [1.83, 5.29, 14.17], [0.66, 4.09, 17.22], [0.0, 7.11, 7.05], [-1.77, 1.78, 9.36], [0.0, 7.1, 11.71], [-1.74, 1.83, 14.17], [0.01, 7.11, 16.46], [0.01, 7.12, 31.4], [1.79, 6.23, 30.19], [-2.65, 1.8, 30.19], [-4.42, 2.69, 28.8], [-2.65, 1.8, 27.43], [-1.76, 8.01, 27.43], [0.01, 7.13, 26.07], [-1.76, 8.01, 24.69], [-2.65, 1.8, 24.69], [-4.43, 2.66, 23.33], [-2.65, 1.8, 21.9], [1.78, 6.24, 21.9], [0.01, 7.12, 20.46], [-1.75, 8.05, 19.09], [-2.61, 1.77, 19.09], [-1.76, 3.57, 31.4], [0.01, 2.68, 30.19], [-0.87, 5.35, 30.19], [-2.65, 6.24, 28.8], [-0.87, 5.35, 27.43], [-3.54, 4.46, 27.43], [-1.76, 3.57, 26.07], [-3.54, 4.46, 24.69], [-0.88, 5.35, 24.69], [-2.63, 6.24, 23.33], [-0.88, 5.35, 21.9], [0.03, 2.7, 22.0], [-1.76, 3.57, 20.6], [-3.51, 4.51, 19.29], [-0.92, 5.36, 19.09], [-3.54, 8.9, 31.4], [-1.76, 8.01, 30.19], [-6.2, 3.57, 30.19], [-0.87, 0.91, 28.8], [-6.2, 3.57, 27.43], [1.79, 6.24, 27.43], [-3.54, 8.9, 26.07], [1.79, 6.24, 24.69], [-6.2, 3.57, 24.69], [-0.9, 0.91, 23.33], [-6.21, 3.59, 22.0], [-1.76, 8.01, 21.9], [-3.54, 8.9, 20.6], [1.77, 6.19, 19.09], [-6.15, 3.54, 19.29], [-5.31, 5.35, 31.4], [-3.54, 4.46, 30.19], [-4.42, 7.12, 30.19], [0.9, 4.46, 28.8], [-4.43, 7.12, 27.43], [0.01, 2.69, 27.43], [-5.31, 5.35, 26.07], [0.01, 2.69, 24.69], [-4.43, 7.13, 24.69], [0.9, 4.49, 23.33], [-4.42, 7.11, 22.0], [-3.55, 4.45, 22.0], [-5.32, 5.35, 20.66], [-0.02, 2.62, 19.29], [-4.49, 7.15, 19.29]], "largest_force_eV_per_A": 0.037}, "run_times": ["structure search with the learned potential PET-MAD and D3 (85 atoms): 177 s on 16 vCPUs (Intel Xeon).", "r²SCAN+rVV10 relaxation of a slab in our DFT code, 4 runs (60 to 85 atoms): 47 to 426 s each on 16 vCPUs (AMD EPYC).", "r²SCAN+rVV10 single point of a slab in our DFT code, 4 runs (60 to 85 atoms): 165 to 271 s each on 16 vCPUs (AMD EPYC, Intel Xeon).", "r²SCAN+rVV10 relaxation of a slab in our DFT code (25 atoms): 148 s on 16 vCPUs (AMD EPYC).", "r²SCAN+rVV10 single point of a slab in our DFT code (25 atoms): 74 s on 16 vCPUs (AMD EPYC)."]}